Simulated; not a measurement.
{"formula": "CuHg2BS4", "space_group": "I-4", "property": "surface energy and band edges", "of": {"face": "(1 1 0)", "terminations": ["S, with HgB at 0.16 Å beneath it as cut", "S, with CuHg at 0.39 Å beneath it as cut"]}, "method": {"name": "r²SCAN on a slab", "program": "dft"}, "notes": ["The cut breaks 5.1 Hg–S (2.55 to 2.61 Å), 2.5 B–S (1.94 Å) and 2.5 Cu–S (2.29 Å) bonds per nm², for the two new faces together.", "The slab's two sides differ, so its energy and stress are their means, and any pair of numbers is in the order of the terminations.", "The slab is bare and stoichiometric. A learned potential (PET-OMat) chose its cut.", "The values leave out spin–orbit coupling.", "The remaining notes are on the crystal's structure and ground state.", "r²SCAN puts Cu's and Ag's filled d levels too high, so such a compound's gap is typically 0.6 to 1.1 eV too narrow, and can close."], "caution": "Some of these results are doubtful; see the notes after them.", "structure": {"cell": {"a": 5.493, "c": 10.195}, "sites": [["Cu", "2a", 0, 0, 0], ["Hg", "2b", 0, 0, 0.5], ["Hg", "2c", 0, 0.5, 0.25], ["B", "2d", 0, 0.5, 0.75], ["S", "8g", 0.1786, 0.2794, 0.8638]], "relaxed_in": "r²SCAN", "starting_structure": "a calculated one from the Alexandria database", "slab": {"atoms": 40, "thickness_A": 19.4, "surface_cell": {"a": 6.41, "b": 6.41, "gamma": 105.4}}}, "values": {"mean_surface_energy_J_per_m2": null, "ionisation_energy_eV": null, "electron_affinity_eV": null}, "ground_state": {"method": "r²SCAN", "program": "dft", "energy_above_hull_meV_per_atom": 34, "magnetic_order": "none"}, "notes_on_the_results": {"notes": ["As cut, the slab seems to have an electric field inside, from a polar cut or from charge that passes between its sides, and it wasn't relaxed. Another termination of this face needn't have one. Such a field tilts a slab's levels, and makes its energy depend on its thickness. So its figures are unreliable, and none is given as a value."], "on_the_method": {"known_error": "None applies, since it gives no value."}}, "run_times": {"this_property": ["The learned potential PET-OMat, first guess at the structure, which DFT may not use (8 atoms): 8 s on 4 vCPUs (Intel Xeon).", "The learned potential PET-OMat, screening and relaxations of candidate slabs, 4 runs (at most 128 atoms): from 83 s (1 face) to 6.0 min (14 faces) on 16 vCPUs, summing to 11 min.", "r²SCAN relaxation in a fixed cell (32 atoms, 15 k-points, cell with vacuum, 8 steps): 94 s on 16 vCPUs (Intel Xeon).", "r²SCAN single point, 4 runs: from 17 s (8 atoms, 225 k-points) to 2.5 min (32 atoms, 18 k-points, cell with vacuum) on 4 vCPUs (Intel Xeon), summing to 3.8 min.", "r²SCAN relaxation in a fixed cell, 3 runs (cell with vacuum): from 78 s (48 atoms, 10 k-points, 6 steps) to 2.6 min (72 atoms, 10 k-points, 6 steps) on 16 vCPUs (Intel Xeon), summing to 6.2 min.", "r²SCAN single point, 18 runs: from 21 s (16 atoms, 108 k-points) to 12 min (144 atoms, 20 k-points, cell with vacuum) on 16 vCPUs (Intel Xeon), summing to 42 min.", "r²SCAN single point, 3 runs: from 32 s (8 atoms, 252 k-points) to 64 s (32 atoms, 6 k-points, cell with vacuum) on 4 vCPUs (Intel Xeon), summing to 2.5 min.", "r²SCAN single point with band energies, 2 runs (cell with vacuum): 1.8 min (48 atoms, 18 k-points, bands at 18 k-points) and 4.6 min (72 atoms, 12 k-points, bands at 22 k-points) on 16 vCPUs (Intel Xeon).", "r²SCAN single point with band energies, 2 runs (8 atoms, bands at 1 k-point): 14 s (5×5×5 k-mesh) and 15 s (128 k-points) on 4 vCPUs (Intel Xeon).", "HSE06 single point with band energies (8 atoms, 5×5×5 k-mesh, bands at 2 k-points): 38 s on 16 vCPUs (AMD EPYC).", "HSE06 single point, 2 runs (6 k-points, cell with vacuum): 2.7 min (32 atoms) and 6.8 min (48 atoms) on 16 vCPUs (Intel Xeon).", "Together these used 21 vCPU-hours.", "These runs were for 6 cuts of its faces together."]}}